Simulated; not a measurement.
{"formula": "Ag2NpBr6", "space_group": "P-31m", "property": "electric field gradients and quadrupole couplings", "method": {"name": "r²SCAN+rVV10", "program": "dft", "known_error": "In our tests on 74 crystals, none a known magnet or with a U, 83 quadrupole couplings lay typically 10% from the measured ones, but small ones can be far off, and in four salts with nearly degenerate d orbitals Fe's Mössbauer splittings were mostly 1.6 to 3 times too large."}, "notes": ["The gradients are for atoms at rest. Vzz is the tensor's principal value of largest size. A coupling is the size of eQVzz/h, for the isotope's tabulated quadrupole moment Q (Stone, IAEA, INDC(NDS)-0833, 2021).", "Spin–orbit coupling is left out, which can move the gradients at and beside Np. In our tests it moved some heavy elements' by next to nothing, and Bi's in Bi₂Se₃ by over half.", "The gradients are those of the magnetic state, whose order, uneven filling of the orbitals or slight distortion can give a site a gradient or an asymmetry that the structure's symmetry forbids. Where it makes a site's atoms differ, the largest is given. An NQR line leaves out the hyperfine field of that order, which would split it.", "The remaining notes are on the crystal's structure and ground state.", "A partly filled 5f shell has several states in r²SCAN, and a calculation can end in one that is up to 0.1 eV per atom above the lowest, with another gap and another ranking of the magnetic orders.", "The ground state's moments on neptunium are the spins alone, without the orbital moments that spin–orbit coupling brings. The real moments on neptunium, and their order, may be quite different, or they may vanish.", "r²SCAN puts the filled 5f levels of neptunium too high and the empty ones too low, so the real gap may be much wider than r²SCAN's, as it was by 1.5 to 2 eV in our tests of three dioxides.", "r²SCAN+rVV10 can choose the wrong magnetic order, or give one to a crystal that really has none."], "structure": {"cell": {"a": 6.881, "c": 6.446}, "sites": [["Ag", "2c", "1/3", "2/3", 0], ["Np", "1a", 0, 0, 0], ["Br", "6k", 0.3243, 0, 0.2578]], "relaxed_in": "r²SCAN+rVV10", "starting_structure": "a calculated one, made by putting other elements into a structure from the Materials Project or the Crystallography Open Database and relaxing it with the learned potential PET-OMat"}, "values": {"sites": {"Ag": {"Vzz_1e21_V_per_m2": -0.075, "asymmetry": 0.0}, "Np": {"Vzz_1e21_V_per_m2": null}, "Br": {"Vzz_1e21_V_per_m2": 3.89, "asymmetry": 0.08, "Vzz_axis": "towards a neighbouring Np", "isotope": "79Br", "quadrupole_coupling_size_MHz": 29.1, "highest_NQR_line_MHz": 14.5}}}, "ground_state": {"method": "r²SCAN+rVV10", "program": "dft", "energy_above_hull_meV_per_atom": null, "magnetic_order": "antiferromagnetic"}, "notes_on_the_results": {"notes": ["In 10²¹ V/m², Vzz comes out as −9.33 (asymmetry 0.00) at Np. That isn't given as a value, since the f shell may be partly filled, and this calculation can't be relied on for which of its orbitals are filled.", "Among the atoms of Br, Vzz lies along 3 different directions.", "By Löwdin's projections, Br's p orbital along the axis of Vzz holds 1.72 electrons, and the two across it 1.81 each on average. These counts move charge from anions to cations, so they compare only between sites with like neighbours, and to about 0.03 electron. In our tests an imbalance of under 0.2 electron followed the gradient poorly.", "The remaining notes are on the crystal's structure and ground state.", "The f electrons can settle in several states here, and a plain start needn't reach the lowest. So after a first relaxation and search of the magnetic orders, the DFT code searched for it, on coarse settings and with no symmetry imposed. The r²SCAN+rVV10 structure and order were then found again, starting from that search's orbitals. A lower state may still exist, as in a larger cell. The crystal isn't compared with competing phases, since their orbitals weren't searched in that way. The ground state wasn't run with spin–orbit coupling, since such a run can't be started from chosen orbitals here."]}, "run_times": {"this_property": ["r²SCAN+rVV10 single point with electric field gradients (18 atoms, 75 k-points, spin-polarised): 4.7 min on 4 vCPUs (Intel Xeon).", "r²SCAN+rVV10 single point (18 atoms, 75 k-points, spin-polarised): 2.8 min on 4 vCPUs (Intel Xeon).", "Together these used 30 vCPU-minutes."]}}